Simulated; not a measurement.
{"material": "amorphous SiO₂/largely crystalline HfO₂ with an oxide layer of 75% La and 25% Zr", "family": "dipole layers between amorphous silica and largely crystalline hafnia", "design": {"dopant": "La", "codopant": "Zr", "share": 25}, "added_cations_1e14_per_cm2": {"La": 5.44, "Zr": 1.81}, "method": "Learned potentials made this structure. NEP89 quenched the two films, and PET-MAD relaxed them, and then, with every mass set to 25 u, melted the middle of the stack at 5000 K, held it at 3200 K for 4.5 ps, cooled it to 1400 K in 9 ps and then to 100 K, and relaxed it. r²SCAN at 500 eV (PAW, Γ point, dipole correction) then relaxed it for up to 12 steps, towards 0.12 eV/Å. Atoms tagged 0 stayed where the potentials put them, and those tagged 2 moved as one body. The undoped stacks' and crystalline oxides' values were calculated beforehand in the DFT code, with the same PAW files. A threshold shift is the vacuum step of a blank, which is the same stack with a layer of HfO₂, less this stack's.", "check_against_measurements": "This method missed its check: for six elements, differences between mean shifts were 0.32 V off, where 0.25 was allowed and predicting no change gives 0.44. That supports a large change's direction, and not its size. The other quantities are unchecked. No measured shift was compared for Zr.", "limits": "There is no silicon channel, gate metal or fixed charge, and the layer was put at the interface by hand. The potentials have no explicit long-range electrostatics. PET-MAD's energies favour large dipoles more than r²SCAN's do, so it probably exaggerates differences between layers. The slab's free faces can set its gap. The melt's height is fixed by an assumed volume for each oxide, which the added thickness mostly repeats.", "note": "This is one small glass. Its step scatters from glass to glass by 0.6 to 1.2 V, depending on the layer, so only the mean of many is a prediction. A state's shares are as the DFT code divides it among the atoms, and another division would give other shares.", "zero_of_the_shifts": "The blank only adds HfO₂ to HfO₂, which should shift nothing, yet its vacuum step lies 0.26 ± 0.05 V from that of the stack with no layer, for an unknown cause. So the zero of these shifts is unsure by about that much, and those from the blank were mostly more negative than the measured ones.", "threshold_shift_of_all_cells_V": {"mean": -0.582, "standard_error": 0.071, "cells": 128, "mean_from_the_stack_with_no_layer": -0.317}, "r2SCAN": {"vacuum_step_hafnia_less_silica_eV": -0.454, "slab_gap_eV": 3.96, "highest_filled_state_shares": {"Si": 0.0, "O": 0.96, "Hf": 0.04, "La": 0.0, "Zr": 0.0}, "lowest_empty_state_shares": {"Si": 0.0, "O": 0.06, "Hf": 0.0, "La": 0.93, "Zr": 0.01}, "threshold_shift_V": -1.398, "largest_force_left_eV_per_angstrom": 0.09, "dopants": {"La": {"effective_coordination_number": 5.41, "oxygen_bond_angstrom": 2.426, "share_of_its_oxygens_on_Si": 0.48, "share_of_its_oxygens_on_Hf": 0.56}, "Zr": {"effective_coordination_number": 4.91, "oxygen_bond_angstrom": 2.033, "share_of_its_oxygens_on_Si": 0.3, "share_of_its_oxygens_on_Hf": 0.7}}, "Si_O_Si_bridges": 41, "oxygens_on_one_Si": 14, "O_O_bonds": 0}, "structure_from_the_learned_potentials": {"cell_angstrom": [10.5, 10.5, 29.0], "elements": "Si Si Si O O O O O Si O O O O O O O O O Si O Si O O O Si O O O O O Si O Si O O Si Si O Si Si Si O O O Si O O O Si O O Si O Si Si O O O O O O O O Si O O O Si Si O Si Si Hf O O Hf Hf O Hf O O O O O O Hf O Hf O Hf Hf O O Hf Hf O O O O Hf O O Hf O O O O Hf Hf Hf O Hf O O O O O Hf O O O O O Hf O Hf Hf O Hf O O O Hf O Hf O O O O O Hf O O O O O La La O O O La Zr O Zr La La O O O La O O O O", "tags": "101000110010010110110100101010110101100011110110011011010001100101011000122122212221121222221212122211121121112211112121112121221111222221211121111111111111111111111", "positions_angstrom": [[6.151, 8.142, 11.024], [5.356, 6.507, 5.698], [5.434, 1.71, 9.074], [4.18, 5.397, 5.537], [1.628, 4.806, 5.465], [1.114, 8.47, 7.632], [4.674, 2.862, 10.019], [9.034, 5.027, 9.528], [8.049, 5.33, 5.91], [6.78, 2.412, 8.363], [2.397, 2.81, 12.054], [6.089, 2.103, 5.846], [2.906, 4.525, 7.761], [0.66, 7.419, 13.021], [0.042, 10.028, 5.833], [9.164, 2.383, 9.55], [7.008, 6.838, 11.282], [6.75, 5.894, 5.105], [3.403, 5.491, 8.971], [4.216, 9.412, 13.993], [1.043, 8.726, 6.04], [5.611, 8.203, 9.5], [2.514, 9.02, 5.481], [9.442, 9.755, 8.166], [0.24, 2.07, 9.281], [4.476, 9.098, 7.384], [4.727, 8.195, 11.868], [7.927, 3.803, 6.418], [1.638, 10.199, 12.406], [8.487, 1.21, 6.615], [1.799, 4.023, 11.162], [5.109, 4.439, 12.124], [0.017, 8.71, 8.79], [1.244, 4.966, 12.456], [3.513, 2.834, 5.824], [0.519, 10.245, 11.265], [8.609, 3.687, 10.364], [0.571, 7.324, 5.379], [4.574, 1.642, 6.197], [4.758, 7.742, 8.218], [0.205, 5.965, 16.283], [0.864, 0.979, 10.286], [5.421, 0.519, 10.125], [3.337, 4.333, 14.642], [0.358, 5.767, 5.818], [0.976, 3.421, 9.854], [0.658, 8.996, 10.236], [5.62, 6.753, 7.281], [9.351, 6.058, 8.344], [2.6, 5.194, 10.348], [9.242, 3.84, 11.821], [4.083, 9.208, 5.803], [4.956, 5.322, 9.505], [1.612, 6.229, 13.478], [9.804, 0.37, 7.037], [9.646, 7.395, 9.178], [4.896, 7.964, 5.079], [0.142, 5.61, 7.439], [4.504, 1.344, 7.802], [7.018, 3.807, 10.525], [3.178, 6.77, 13.445], [0.369, 1.413, 7.742], [4.37, 0.25, 5.38], [5.46, 4.191, 10.567], [9.456, 5.36, 5.083], [1.196, 5.755, 14.977], [3.315, 7.041, 8.384], [4.393, 7.928, 13.446], [8.169, 9.804, 12.699], [8.207, 6.273, 7.23], [3.06, 4.377, 6.138], [7.349, 2.369, 6.827], [6.461, 3.522, 17.306], [9.927, 5.157, 23.865], [6.43, 7.964, 23.92], [8.22, 0.349, 19.882], [1.18, 9.115, 23.489], [9.929, 10.407, 23.866], [8.177, 3.864, 23.494], [7.822, 0.5, 13.759], [1.179, 7.645, 22.099], [1.177, 5.12, 21.907], [2.927, 5.157, 23.861], [8.057, 3.7, 18.631], [2.662, 1.977, 16.192], [2.929, 1.281, 22.391], [5.745, 0.786, 15.941], [8.18, 9.114, 23.494], [6.425, 2.714, 23.921], [6.428, 1.278, 22.396], [1.178, 3.865, 23.489], [8.176, 2.393, 22.107], [6.507, 6.326, 20.311], [2.929, 6.531, 22.391], [2.932, 2.083, 18.323], [4.687, 10.37, 21.908], [4.788, 2.863, 18.062], [2.929, 7.967, 23.916], [4.684, 5.121, 21.909], [4.679, 3.864, 23.491], [1.606, 3.536, 18.834], [3.041, 6.235, 20.072], [0.877, 10.138, 19.768], [8.179, 7.644, 22.105], [6.302, 0.882, 20.211], [5.502, 7.015, 14.232], [8.178, 5.118, 21.911], [2.714, 8.736, 17.711], [8.113, 5.563, 19.461], [2.201, 2.8, 14.297], [4.681, 7.645, 22.103], [9.926, 1.278, 22.394], [9.443, 9.255, 19.68], [1.169, 0.897, 18.269], [9.988, 5.973, 20.175], [6.261, 4.286, 15.344], [8.178, 10.368, 21.911], [7.642, 0.273, 15.833], [6.428, 5.155, 23.868], [3.623, 1.448, 13.878], [3.824, 7.163, 17.476], [3.862, 0.051, 17.814], [1.177, 10.37, 21.907], [1.316, 5.353, 19.568], [9.932, 7.966, 23.917], [4.585, 10.255, 19.819], [4.682, 9.115, 23.492], [1.176, 2.394, 22.1], [9.266, 8.794, 17.62], [7.541, 8.832, 16.314], [3.101, 1.256, 20.186], [8.445, 6.997, 18.118], [6.43, 6.528, 22.395], [4.679, 2.395, 22.101], [9.928, 6.53, 22.392], [6.429, 10.405, 23.87], [2.93, 10.407, 23.859], [7.981, 2.336, 16.232], [2.926, 2.717, 23.915], [2.716, 9.202, 19.758], [4.863, 6.63, 19.1], [2.383, 9.405, 15.86], [9.929, 2.716, 23.918], [9.538, 10.337, 11.909], [9.748, 10.348, 16.08], [8.277, 5.561, 13.845], [10.077, 2.403, 17.325], [8.711, 3.38, 14.115], [1.027, 5.952, 17.677], [9.921, 1.274, 20.254], [5.346, 8.53, 19.308], [0.437, 9.29, 14.477], [4.993, 5.033, 13.997], [10.029, 7.458, 16.028], [3.894, 0.343, 15.581], [3.814, 0.598, 11.784], [7.544, 6.64, 15.774], [8.649, 8.486, 13.488], [9.579, 4.789, 16.262], [0.292, 2.58, 14.807], [9.109, 6.504, 12.014], [8.162, 0.248, 17.941], [6.175, 5.454, 17.885], [0.764, 8.729, 18.152], [7.013, 9.44, 11.606]]}, "structure_after_r2SCAN": {"cell_angstrom": [10.5, 10.5, 29.0], "elements": "Si Si Si O O O O O Si O O O O O O O O O Si O Si O O O Si O O O O O Si O Si O O Si Si O Si Si Si O O O Si O O O Si O O Si O Si Si O O O O O O O O Si O O O Si Si O Si Si Hf O O Hf Hf O Hf O O O O O O Hf O Hf O Hf Hf O O Hf Hf O O O O Hf O O Hf O O O O Hf Hf Hf O Hf O O O O O Hf O O O O O Hf O Hf Hf O Hf O O O Hf O Hf O O O O O Hf O O O O O La La O O O La Zr O Zr La La O O O La O O O O", "tags": "101000110010010110110100101010110101100011110110011011010001100101011000122122212221121222221212122211121121112211112121112121221111222221211121111111111111111111111", "positions_angstrom": [[6.186, 8.024, 10.955], [5.356, 6.507, 5.698], [5.424, 1.742, 9.066], [4.18, 5.397, 5.537], [1.628, 4.806, 5.465], [1.114, 8.47, 7.632], [4.656, 2.926, 9.913], [9.022, 5.007, 9.492], [8.049, 5.33, 5.91], [6.78, 2.412, 8.363], [2.427, 2.71, 11.928], [6.089, 2.103, 5.846], [2.906, 4.525, 7.761], [0.798, 7.337, 12.9], [0.042, 10.028, 5.833], [9.171, 2.375, 9.474], [7.115, 6.766, 11.128], [6.75, 5.894, 5.105], [3.425, 5.49, 8.965], [4.267, 9.235, 13.82], [1.043, 8.726, 6.04], [5.635, 8.232, 9.453], [2.514, 9.02, 5.481], [9.442, 9.755, 8.166], [0.255, 2.091, 9.244], [4.476, 9.098, 7.384], [4.745, 7.92, 11.761], [7.927, 3.803, 6.418], [1.391, 10.287, 12.453], [8.487, 1.21, 6.615], [1.834, 3.961, 11.094], [5.089, 4.428, 12.062], [0.017, 8.71, 8.79], [1.244, 4.861, 12.381], [3.513, 2.834, 5.824], [0.4, 10.336, 11.199], [8.606, 3.654, 10.308], [0.571, 7.324, 5.379], [4.574, 1.642, 6.197], [4.758, 7.742, 8.218], [0.177, 5.822, 16.165], [0.921, 1.007, 10.226], [5.432, 0.571, 10.134], [3.228, 4.099, 14.546], [0.358, 5.767, 5.818], [0.991, 3.446, 9.768], [0.643, 9.034, 10.235], [5.62, 6.753, 7.281], [9.351, 6.058, 8.344], [2.634, 5.174, 10.337], [9.287, 3.771, 11.738], [4.083, 9.208, 5.803], [4.99, 5.358, 9.471], [1.649, 6.096, 13.403], [9.804, 0.37, 7.037], [9.666, 7.386, 9.178], [4.896, 7.964, 5.079], [0.142, 5.61, 7.439], [4.504, 1.344, 7.802], [7.02, 3.764, 10.514], [3.24, 6.555, 13.407], [0.369, 1.413, 7.742], [4.37, 0.25, 5.38], [5.474, 4.199, 10.517], [9.456, 5.36, 5.083], [1.197, 5.665, 14.89], [3.315, 7.041, 8.384], [4.444, 7.724, 13.349], [8.172, 9.846, 12.462], [8.207, 6.273, 7.23], [3.06, 4.377, 6.138], [7.349, 2.369, 6.827], [6.407, 3.203, 17.105], [9.84, 4.868, 23.624], [6.343, 7.675, 23.679], [8.157, 0.148, 19.662], [1.093, 8.826, 23.248], [9.842, 10.118, 23.625], [8.091, 3.575, 23.253], [7.751, 0.446, 13.586], [1.092, 7.356, 21.858], [1.09, 4.832, 21.666], [2.84, 4.868, 23.62], [7.963, 3.392, 18.461], [2.614, 1.698, 15.989], [2.842, 0.992, 22.15], [5.718, 0.718, 15.852], [8.094, 8.825, 23.253], [6.339, 2.425, 23.68], [6.341, 0.989, 22.155], [1.091, 3.576, 23.248], [8.089, 2.104, 21.866], [6.421, 6.073, 20.081], [2.842, 6.242, 22.15], [2.862, 1.854, 18.119], [4.6, 10.081, 21.667], [4.699, 2.648, 17.887], [2.843, 7.678, 23.675], [4.597, 4.832, 21.668], [4.592, 3.576, 23.25], [1.54, 3.334, 18.551], [2.958, 5.969, 19.855], [0.834, 9.93, 19.517], [8.092, 7.355, 21.864], [6.212, 0.598, 19.981], [5.544, 6.828, 14.147], [8.091, 4.829, 21.67], [2.68, 8.399, 17.517], [8.012, 5.281, 19.249], [2.174, 2.55, 14.099], [4.594, 7.356, 21.862], [9.839, 0.99, 22.152], [9.392, 9.057, 19.466], [1.119, 0.695, 18.034], [9.889, 5.689, 19.946], [6.238, 4.077, 15.174], [8.091, 10.08, 21.67], [7.594, 0.094, 15.629], [6.341, 4.866, 23.627], [3.672, 1.246, 13.712], [3.787, 6.81, 17.223], [3.814, -0.215, 17.612], [1.09, 10.081, 21.666], [1.233, 5.1, 19.372], [9.845, 7.678, 23.676], [4.511, 9.965, 19.59], [4.595, 8.826, 23.25], [1.089, 2.105, 21.858], [9.178, 8.587, 17.442], [7.522, 8.637, 16.024], [2.996, 0.967, 19.954], [8.352, 6.808, 17.973], [6.343, 6.24, 22.154], [4.592, 2.106, 21.86], [9.841, 6.241, 22.151], [6.342, 10.116, 23.628], [2.843, 10.118, 23.618], [7.955, 2.143, 16.034], [2.84, 2.428, 23.674], [2.625, 8.925, 19.528], [4.78, 6.298, 18.867], [2.463, 9.107, 15.671], [9.842, 2.428, 23.677], [9.332, 10.56, 11.521], [9.67, 10.283, 15.905], [8.384, 5.488, 13.771], [10.055, 2.179, 17.102], [8.685, 3.264, 13.967], [1.028, 5.895, 17.544], [9.87, 1.052, 20.018], [5.192, 8.222, 19.032], [0.447, 9.147, 14.432], [4.88, 4.863, 13.956], [9.937, 7.272, 15.874], [3.902, 0.131, 15.446], [3.797, 0.302, 11.696], [7.479, 6.386, 15.71], [8.88, 8.567, 13.127], [9.597, 4.61, 16.196], [0.265, 2.423, 14.618], [9.208, 6.434, 11.945], [8.029, -0.025, 17.741], [6.167, 5.162, 17.684], [0.702, 8.604, 17.848], [6.908, 9.372, 11.554]]}, "run_times": ["melt and quench of 2 cells with the learned potential PET-MAD, 64 runs (165 atoms): 2,070 to 5,464 s each on 4 vCPUs (AMD EPYC, Intel Xeon).", "r²SCAN relaxation, 128 runs (165 atoms): 116 to 907 s each on 16 vCPUs (AMD EPYC, Intel Xeon).", "HSE06 single point, 4 runs (165 atoms): 551 to 879 s each on 16 vCPUs (AMD EPYC, Intel Xeon)."]}